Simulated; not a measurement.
{"material": "amorphous SiO₂/largely crystalline HfO₂ with an oxide layer of 75% Nb and 25% La", "family": "dipole layers between amorphous silica and largely crystalline hafnia", "design": {"dopant": "Nb", "codopant": "La", "share": 25}, "added_cations_1e14_per_cm2": {"La": 1.81, "Nb": 5.44}, "method": "Learned potentials made this structure. NEP89 quenched the two films, and PET-MAD relaxed them, and then, with every mass set to 25 u, melted the middle of the stack at 5000 K, held it at 3200 K for 4.5 ps, cooled it to 1400 K in 9 ps and then to 100 K, and relaxed it. r²SCAN at 500 eV (PAW, Γ point, dipole correction) then relaxed it for up to 12 steps, towards 0.12 eV/Å. Atoms tagged 0 stayed where the potentials put them, and those tagged 2 moved as one body. The undoped stacks' and crystalline oxides' values were calculated beforehand in the DFT code, with the same PAW files. A threshold shift is the vacuum step of a blank, which is the same stack with a layer of HfO₂, less this stack's.", "check_against_measurements": "This method missed its check: for six elements, differences between mean shifts were 0.32 V off, where 0.25 was allowed and predicting no change gives 0.44. That supports a large change's direction, and not its size. The other quantities are unchecked. No measured shift was compared for Nb.", "limits": "There is no silicon channel, gate metal or fixed charge, and the layer was put at the interface by hand. The potentials have no explicit long-range electrostatics. PET-MAD's energies favour large dipoles more than r²SCAN's do, so it probably exaggerates differences between layers. The slab's free faces can set its gap. The melt's height is fixed by an assumed volume for each oxide, which the added thickness mostly repeats.", "note": "This is one small glass. Its step scatters from glass to glass by 0.6 to 1.2 V, depending on the layer, so only the mean of many is a prediction. A state's shares are as the DFT code divides it among the atoms, and another division would give other shares.", "zero_of_the_shifts": "The blank only adds HfO₂ to HfO₂, which should shift nothing, yet its vacuum step lies 0.26 ± 0.05 V from that of the stack with no layer, for an unknown cause. So the zero of these shifts is unsure by about that much, and those from the blank were mostly more negative than the measured ones. This layer's mean shift is negative from the blank and positive from the stack with no layer, so the calculation doesn't show which way it moves a threshold.", "threshold_shift_of_all_cells_V": {"mean": -0.256, "standard_error": 0.071, "cells": 127, "mean_from_the_stack_with_no_layer": 0.009}, "r2SCAN": {"vacuum_step_hafnia_less_silica_eV": -1.459, "slab_gap_eV": 3.232, "highest_filled_state_shares": {"O": 0.94, "Si": 0.0, "Hf": 0.05, "Nb": 0.0, "La": 0.0}, "lowest_empty_state_shares": {"O": 0.31, "Si": 0.01, "Hf": 0.03, "Nb": 0.64, "La": 0.01}, "threshold_shift_V": -0.54, "largest_force_left_eV_per_angstrom": 0.115, "dopants": {"La": {"effective_coordination_number": 5.4, "oxygen_bond_angstrom": 2.405, "share_of_its_oxygens_on_Si": 0.23, "share_of_its_oxygens_on_Hf": 0.62}, "Nb": {"effective_coordination_number": 4.54, "oxygen_bond_angstrom": 1.922, "share_of_its_oxygens_on_Si": 0.27, "share_of_its_oxygens_on_Hf": 0.54}}, "Si_O_Si_bridges": 44, "oxygens_on_one_Si": 8, "O_O_bonds": 0}, "HSE06_on_that_structure": {"vacuum_step_hafnia_less_silica_eV": -1.541, "slab_gap_eV": 4.3}, "structure_from_the_learned_potentials": {"cell_angstrom": [10.5, 10.5, 30.0], "elements": "O O O O Si O O Si O O O Si O O Si O O Si O O O O O O O O O O Si O Si O Si O O Si O Si O O O O Si O Si O O Si O O Si Si Si O O Si O O O O O Si Si O Si Si O Si Si Si O O O O O O O O O O O Hf Hf O Hf Hf O O O O O O O O O O O O O Hf O Hf O Hf O O O Hf O O O O Hf O O O O O Hf O Hf O Hf Hf Hf Hf Hf Hf Hf Hf O O O Hf Hf O O Hf O O O Hf O Hf O Nb O O O O O Nb Nb O O O O Nb O O La O La Nb O O O O Nb O", "tags": "10111101010011110011001101001001100010001001010101010111000000010100100111211111222121211122212122222212121112221111221211211111212212222222111211111111111111111111111111", "positions_angstrom": [[1.127, 1.833, 10.113], [8.316, 8.392, 5.589], [5.284, 3.799, 11.705], [1.686, 0.588, 12.37], [1.481, 2.038, 11.684], [4.881, 5.153, 14.811], [6.318, 6.711, 5.41], [4.361, 2.5, 11.689], [1.421, 1.264, 5.664], [6.456, 0.247, 10.466], [6.534, 1.057, 6.089], [5.37, 5.598, 6.102], [4.07, 9.617, 10.311], [4.463, 5.211, 9.719], [7.428, 8.264, 13.657], [0.239, 2.856, 12.286], [9.181, 1.003, 5.73], [1.27, 0.757, 8.961], [8.697, 10.429, 11.987], [9.012, 4.88, 12.395], [0.269, 9.429, 5.865], [5.67, 9.144, 5.897], [8.285, 7.193, 12.79], [3.074, 7.433, 9.264], [2.613, 5.385, 7.705], [6.764, 5.811, 11.096], [7.86, 4.992, 8.267], [8.038, 2.604, 7.447], [5.208, 5.327, 11.172], [3.978, 0.631, 5.865], [2.709, 4.539, 6.321], [9.153, 6.211, 10.214], [2.702, 8.761, 10.161], [3.137, 3.019, 6.618], [5.168, 0.045, 8.163], [8.206, 8.943, 8.489], [1.506, 9.727, 9.571], [0.126, 0.5, 6.248], [1.202, 4.577, 5.729], [2.591, 0.856, 8.034], [2.799, 2.932, 11.858], [9.595, 8.329, 7.911], [6.825, 8.054, 6.172], [4.394, 6.342, 12.08], [2.78, 1.459, 6.533], [4.427, 1.728, 10.244], [8.992, 4.563, 5.927], [8.27, 6.081, 11.603], [10.44, 6.802, 5.937], [4.741, 1.559, 12.952], [10.389, 5.257, 6.41], [2.173, 9.665, 12.954], [3.793, 6.082, 8.546], [1.127, 9.179, 14.136], [9.337, 3.633, 10.108], [7.447, 9.749, 11.229], [3.939, 5.173, 5.433], [8.042, 10.459, 7.924], [7.034, 8.044, 7.801], [0.086, 0.824, 7.86], [4.993, 6.322, 7.503], [9.786, 8.22, 6.295], [7.77, 4.099, 6.917], [8.088, 8.802, 10.083], [9.235, 4.966, 9.136], [5.006, 0.298, 9.749], [6.305, 4.276, 6.258], [5.329, 0.082, 6.54], [9.327, 3.449, 11.741], [7.97, 1.132, 6.812], [10.423, 5.112, 8.044], [2.243, 8.533, 11.753], [2.498, 6.047, 15.957], [1.86, 3.614, 20.527], [5.711, 7.053, 24.535], [7.268, 10.412, 17.398], [4.479, 3.475, 20.783], [7.516, 1.429, 19.52], [4.996, 0.035, 20.91], [2.118, 8.418, 18.716], [8.473, 1.801, 22.773], [1.753, 8.798, 24.162], [4.34, 0.05, 23.062], [2.797, 1.317, 15.189], [9.587, 3.551, 23.062], [6.033, 5.253, 20.379], [5.752, 5.296, 22.579], [5.257, 2.257, 15.847], [9.835, 0.134, 20.782], [7.67, 9.192, 19.804], [8.153, 7.047, 24.588], [2.901, 0.049, 24.586], [3.224, 5.3, 22.774], [1.966, 6.985, 20.767], [0.46, 7.051, 24.534], [7.631, 5.192, 19.041], [5.711, 3.549, 24.537], [0.503, 8.797, 22.577], [2.901, 3.549, 24.59], [1.753, 5.299, 24.162], [8.152, 0.048, 24.586], [7.005, 8.798, 24.163], [2.156, 5.387, 18.725], [1.753, 1.797, 24.162], [7.033, 3.511, 20.772], [0.501, 5.3, 22.575], [0.224, 4.151, 16.471], [0.913, 8.789, 20.381], [4.586, 7.036, 20.876], [3.224, 1.8, 22.773], [8.475, 8.798, 22.773], [8.473, 5.3, 22.772], [8.549, 7.148, 19.298], [4.704, 5.204, 18.743], [9.848, 7.003, 20.964], [9.97, 0.99, 14.677], [8.152, 3.551, 24.589], [5.751, 1.791, 22.58], [3.383, 7.08, 19.209], [0.501, 1.79, 22.578], [4.169, 5.132, 16.535], [4.702, 7.152, 16.715], [7.004, 1.797, 24.164], [8.936, 10.451, 18.817], [5.933, 8.729, 20.529], [0.716, 5.393, 20.457], [0.837, 1.643, 20.445], [8.459, 3.333, 19.317], [4.338, 3.55, 23.066], [5.811, 1.836, 20.505], [2.901, 7.049, 24.587], [5.752, 8.797, 22.579], [10.129, 5.81, 18.742], [9.59, 0.05, 23.06], [7.004, 5.299, 24.164], [3.224, 8.799, 22.772], [0.461, 3.551, 24.531], [4.339, 7.051, 23.063], [5.711, 0.05, 24.535], [0.46, 0.049, 24.534], [2.214, 1.886, 18.82], [0.804, 5.863, 17.026], [7.069, 6.958, 20.7], [9.59, 7.05, 23.06], [3.616, 9.67, 13.708], [5.971, 8.509, 16.93], [9.958, 8.679, 18.955], [5.036, 2.124, 18.611], [10.402, 7.506, 16.099], [7.529, 7.708, 17.519], [3.104, 3.527, 17.18], [6.331, 1.6, 17.215], [10.221, 9.208, 15.427], [1.875, 10.499, 20.668], [6.372, 7.921, 14.819], [5.064, 8.529, 18.718], [7.64, 2.848, 17.343], [4.44, 0.829, 14.706], [6.622, 9.037, 12.453], [10.015, 1.849, 18.779], [0.957, 2.057, 16.589], [8.22, 2.492, 12.437], [4.084, 7.142, 14.064], [8.477, 0.993, 13.588], [6.966, 0.859, 14.515], [5.058, 10.09, 16.124], [10.221, 10.277, 16.937], [8.593, 9.184, 14.409], [3.21, 3.446, 19.092], [9.812, 3.662, 20.816]]}, "structure_after_r2SCAN": {"cell_angstrom": [10.5, 10.5, 30.0], "elements": "O O O O Si O O Si O O O Si O O Si O O Si O O O O O O O O O O Si O Si O Si O O Si O Si O O O O Si O Si O O Si O O Si Si Si O O Si O O O O O Si Si O Si Si O Si Si Si O O O O O O O O O O O Hf Hf O Hf Hf O O O O O O O O O O O O O Hf O Hf O Hf O O O Hf O O O O Hf O O O O O Hf O Hf O Hf Hf Hf Hf Hf Hf Hf Hf O O O Hf Hf O O Hf O O O Hf O Hf O Nb O O O O O Nb Nb O O O O Nb O O La O La Nb O O O O Nb O", "tags": "10111101010011110011001101001001100010001001010101010111000000010100100111211111222121211122212122222212121112221111221211211111212212222222111211111111111111111111111111", "positions_angstrom": [[1.131, 1.87, 10.078], [8.316, 8.392, 5.589], [5.24, 3.81, 11.696], [1.624, 0.53, 12.246], [1.463, 2.026, 11.656], [4.866, 5.089, 14.452], [6.318, 6.711, 5.41], [4.346, 2.497, 11.633], [1.421, 1.264, 5.664], [6.432, 0.356, 10.399], [6.534, 1.057, 6.089], [5.37, 5.598, 6.102], [4.038, 9.656, 10.3], [4.465, 5.162, 9.676], [7.316, 8.292, 13.505], [0.24, 2.858, 12.272], [9.181, 1.003, 5.73], [1.27, 0.757, 8.961], [8.656, 10.584, 11.91], [9.134, 4.98, 12.385], [0.269, 9.429, 5.865], [5.67, 9.144, 5.897], [8.188, 7.249, 12.644], [3.095, 7.444, 9.219], [2.613, 5.385, 7.705], [6.864, 5.64, 10.983], [7.86, 4.992, 8.267], [8.038, 2.604, 7.447], [5.275, 5.309, 11.088], [3.978, 0.631, 5.865], [2.709, 4.539, 6.321], [9.2, 6.252, 10.162], [2.699, 8.759, 10.102], [3.137, 3.019, 6.618], [5.168, 0.045, 8.163], [8.206, 8.943, 8.489], [1.492, 9.725, 9.544], [0.126, 0.5, 6.248], [1.202, 4.577, 5.729], [2.591, 0.856, 8.034], [2.789, 2.891, 11.905], [9.595, 8.329, 7.911], [6.825, 8.054, 6.172], [4.568, 6.486, 11.882], [2.78, 1.459, 6.533], [4.358, 1.777, 10.164], [8.992, 4.563, 5.927], [8.307, 6.086, 11.53], [10.44, 6.802, 5.937], [4.824, 1.468, 12.788], [10.389, 5.257, 6.41], [2.127, 9.618, 12.821], [3.793, 6.082, 8.546], [1.072, 9.076, 13.962], [9.309, 3.658, 10.138], [7.426, 9.872, 11.158], [3.939, 5.173, 5.433], [8.042, 10.459, 7.924], [7.034, 8.044, 7.801], [0.086, 0.824, 7.86], [4.993, 6.322, 7.503], [9.786, 8.22, 6.295], [7.77, 4.099, 6.917], [8.066, 8.85, 10.082], [9.235, 4.966, 9.136], [4.963, 0.343, 9.722], [6.305, 4.276, 6.258], [5.329, 0.082, 6.54], [9.342, 3.508, 11.776], [7.97, 1.132, 6.812], [10.423, 5.112, 8.044], [2.201, 8.454, 11.657], [2.474, 5.813, 15.606], [1.842, 3.431, 20.154], [5.68, 6.849, 24.149], [7.199, 10.176, 17.103], [4.456, 3.282, 20.428], [7.502, 1.241, 19.168], [4.97, -0.16, 20.536], [2.054, 8.231, 18.294], [8.442, 1.598, 22.386], [1.722, 8.595, 23.775], [4.309, -0.154, 22.676], [2.644, 1.27, 14.839], [9.556, 3.348, 22.676], [5.988, 5.043, 20.002], [5.72, 5.092, 22.193], [5.076, 2.272, 15.608], [9.805, -0.07, 20.418], [7.624, 8.986, 19.467], [8.122, 6.844, 24.201], [2.87, -0.154, 24.199], [3.193, 5.096, 22.387], [1.936, 6.812, 20.364], [0.429, 6.848, 24.147], [7.576, 4.994, 18.663], [5.68, 3.345, 24.15], [0.472, 8.594, 22.19], [2.87, 3.345, 24.203], [1.722, 5.095, 23.775], [8.121, -0.155, 24.199], [6.974, 8.594, 23.776], [2.11, 5.207, 18.358], [1.722, 1.593, 23.775], [7.001, 3.317, 20.399], [0.47, 5.096, 22.189], [0.14, 3.985, 16.078], [0.87, 8.587, 19.991], [4.543, 6.829, 20.465], [3.193, 1.597, 22.386], [8.444, 8.595, 22.386], [8.442, 5.097, 22.385], [8.502, 6.934, 18.946], [4.669, 4.949, 18.362], [9.809, 6.797, 20.584], [9.986, 0.992, 14.466], [8.121, 3.347, 24.202], [5.72, 1.588, 22.193], [3.344, 6.917, 18.77], [0.47, 1.587, 22.191], [4.185, 4.895, 16.172], [4.582, 6.967, 16.476], [6.973, 1.594, 23.777], [8.884, 10.256, 18.507], [5.88, 8.524, 20.165], [0.698, 5.206, 20.077], [0.826, 1.453, 20.083], [8.432, 3.155, 18.964], [4.307, 3.347, 22.679], [5.78, 1.636, 20.107], [2.87, 6.845, 24.2], [5.721, 8.593, 22.192], [10.078, 5.577, 18.379], [9.559, -0.154, 22.674], [6.973, 5.095, 23.777], [3.193, 8.596, 22.386], [0.43, 3.348, 24.145], [4.308, 6.848, 22.676], [5.68, -0.153, 24.148], [0.429, -0.154, 24.147], [2.236, 1.664, 18.496], [0.767, 5.646, 16.668], [7.022, 6.752, 20.329], [9.558, 6.846, 22.674], [3.568, 9.602, 13.551], [5.893, 8.377, 16.64], [9.895, 8.465, 18.582], [5.04, 1.967, 18.227], [10.306, 7.296, 15.792], [7.406, 7.509, 17.19], [2.981, 3.371, 16.834], [6.36, 1.428, 16.774], [10.149, 9.009, 15.205], [1.835, 10.289, 20.289], [6.232, 7.881, 14.611], [4.962, 8.424, 18.377], [7.675, 2.652, 16.987], [4.327, 0.808, 14.526], [6.573, 9.192, 12.376], [10.005, 1.669, 18.445], [0.925, 1.911, 16.328], [8.205, 2.627, 12.527], [3.886, 7.048, 13.852], [8.429, 1.054, 13.573], [7.028, 1.006, 14.735], [4.997, 10.085, 15.897], [10.163, 10.104, 16.659], [8.472, 9.199, 14.283], [3.194, 3.257, 18.729], [9.793, 3.469, 20.452]]}, "run_times": ["melt and quench of 2 cells with the learned potential PET-MAD, 64 runs (170 atoms): 2,543 to 5,488 s each on 4 vCPUs (AMD EPYC, Intel Xeon).", "r²SCAN relaxation, 128 runs (170 atoms): 110 to 845 s each on 16 vCPUs (AMD EPYC, Intel Xeon).", "HSE06 single point, 4 runs (170 atoms): 463 to 545 s each on 16 vCPUs (AMD EPYC)."]}